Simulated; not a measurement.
{"formula": "Ba2La2MgTi3O12", "space_group": "R-3m", "property": "electric field gradients and quadrupole couplings", "method": {"name": "r²SCAN", "program": "dft", "known_error": "In our tests on 74 crystals, 83 quadrupole couplings of various elements lay typically 10% from the measured ones, and within 25% four times in five, though small ones can be far off."}, "notes": ["The gradients are for atoms at rest. Vzz is the tensor's principal value of largest size. A coupling is the size of eQVzz/h, for the isotope's tabulated quadrupole moment Q (Stone, IAEA, INDC(NDS)-0833, 2021). A site's number counts its element's sites in the structure's order.", "The remaining notes are on the crystal's structure and ground state.", "The gap in r²SCAN is typically 20 to 30% too narrow, by our tests."], "values": {"sites": {"Ba": {"Vzz_1e21_V_per_m2": 4.25, "asymmetry": 0.0, "isotope": "137Ba", "quadrupole_coupling_size_MHz": 24.3, "highest_NQR_line_MHz": 12.1}, "La": {"Vzz_1e21_V_per_m2": -6.95, "asymmetry": 0.0, "Vzz_axis": "along c", "isotope": "139La", "quadrupole_coupling_size_MHz": 34.6, "highest_NQR_line_MHz": 7.42}, "Mg": {"Vzz_1e21_V_per_m2": 0.59, "asymmetry": 0.0, "isotope": "25Mg", "quadrupole_coupling_size_MHz": 2.85, "highest_NQR_line_MHz": 0.855}, "Ti1": {"Vzz_1e21_V_per_m2": -1.19, "asymmetry": 0.0, "isotope": "49Ti", "quadrupole_coupling_size_MHz": 7.13, "highest_NQR_line_MHz": 1.53}, "Ti2": {"Vzz_1e21_V_per_m2": 0.016, "asymmetry": 0.0, "isotope": "49Ti", "quadrupole_coupling_size_MHz": 0.098, "highest_NQR_line_MHz": 0.021}, "O1": {"Vzz_1e21_V_per_m2": 1.16, "asymmetry": 0.54, "isotope": "17O", "quadrupole_coupling_size_MHz": 0.716, "highest_NQR_line_MHz": 0.204}, "O2": {"Vzz_1e21_V_per_m2": -1.64, "asymmetry": 0.77, "isotope": "17O", "quadrupole_coupling_size_MHz": 1.01, "highest_NQR_line_MHz": 0.278}}}, "structure": {"cell": {"a": 5.631, "c": 27.176}, "sites": [["Ba", "6c", 0, 0, 0.1244], ["La", "6c", 0, 0, 0.3739], ["Mg", "3a", 0, 0, 0], ["Ti", "3b", 0, 0, 0.5], ["Ti", "6c", 0, 0, 0.2526], ["O", "18h", 0.158, 0.842, 0.7068], ["O", "18h", 0.1618, 0.8382, 0.4565]], "relaxed_in": "r²SCAN", "starting_structure": "a calculated one from the Materials Project"}, "ground_state": {"method": "r²SCAN", "program": "dft", "energy_above_hull_meV_per_atom": 23, "magnetic_order": "none"}, "notes_on_the_results": {"notes": ["The remaining notes are on the crystal's structure and ground state.", "Another structure of this formula, one from the Materials Project in space group P-1, lies 14 meV per atom below the crystal."]}, "run_times": {"this_property": ["r²SCAN single point with electric field gradients (20 atoms, 196 k-points): 13 s on 4 vCPUs (AMD EPYC)."]}}